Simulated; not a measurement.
{"formula": "Sc4Zn3Ga", "space_group": "R-3m", "property": "optical response and colour of a metal", "method": {"name": "r²SCAN", "program": "dft", "known_error": "In our tests on 21 metals, its reflectance near 633 nm missed the measured one by 4 percentage points in the median, but by 19 to 28 in copper, TiN and AuAl₂, and in an earlier test by 38 in VN."}, "notes": ["The spectrum is that of independent particles, without local fields or spin–orbit coupling. The free electrons' damping isn't calculated, but taken as 0.1 eV. The transitions between bands are smeared by 0.1 eV, and their lifetimes, which would smooth peaks and dips, are left out.", "A reflectance is a flat surface's at normal incidence, and the colour is that of its mirror reflection in daylight. They and ε are means over polarisations. The film is free-standing and has that mean ε, and the sunlight is AM1.5G. The sphere is far smaller than the wavelength, and a value for a range is a mean over photon energy.", "The lowest plasmon is taken as the first energy at which ε₁ rises through zero with an ε₂ under 2, or under 5 if that zero is sharp. The strongest peak of energy loss can lie far higher. Over 8 eV ε₁ often grazes zero, so the plasmon can be many eV wide, and another zero could have counted. Its energy hasn't been tested against measurement."], "values": {"unscreened_plasma_energy_of_free_electrons_eV": 3.61, "polarisation_of_plasmon_and_onset": "none, as they are those of the mean ε", "lowest_plasmon_eV": 13.65, "interband_onset_eV": null, "reflectance_percent": {"450 nm": 48, "550 nm": 51, "633 nm": 53, "650 nm": 54}, "permittivity_at_633_nm": {"ε1": 1.7, "ε2": 21}, "interband_ε2": {"0.5 eV": 15, "0.75 eV": 4.8, "1 eV": 7.2, "1.25 eV": 18, "1.5 eV": 25, "2 eV": 20, "3 eV": 14, "5 eV": 7.7}, "colour_CIELAB": {"L*": 77, "a*": 1, "b*": 3, "C*": 3}, "sunlight_absorbed_by_an_opaque_piece_percent": 48, "daylight_through_a_10_nm_film_percent": 25, "width_of_hyperbolic_range_eV": 0.0, "absorption_of_a_small_sphere_in_water_um2_per_um3": {"400 to 700 nm": 15, "700 to 1350 nm": 4.5}, "mean_interband_ε2_from_800_to_2500_nm": 13}, "structure": {"cell": {"a": 4.71, "c": 23.101}, "sites": [["Sc", "6c", 0, 0, 0.1248], ["Sc", "6c", 0, 0, 0.3749], ["Zn", "3a", 0, 0, 0], ["Zn", "6c", 0, 0, 0.2521], ["Ga", "3b", 0, 0, 0.5]], "relaxed_in": "r²SCAN", "starting_structure": "a calculated one from the Alexandria database"}, "ground_state": {"method": "r²SCAN", "program": "dft", "energy_above_hull_meV_per_atom": 0, "magnetic_order": "none"}, "notes_on_the_results": {"notes": ["The mean ε₁ first rises through zero at 0.87 eV, but with an ε₂ of 7.2 that is too damped to count as a plasmon. The lowest zero that is sharp, or has little loss, is the plasmon at 13.65 eV.", "Up to 8 eV, the mean ε₂ of the transitions between bands has local peaks of 25 at 1.5 eV and 11 at 5.8 eV. It is already over 1 at 0.3 eV, the lowest energy that is looked at, so no onset is given. A clear window, in which it stays under 1 just above the plasmon, is looked for only where the plasmon lies under 5 eV.", "Between 0.5 and 5 eV, a small sphere of it in water absorbs with its most prominent peak at 0.83 eV, where its cross-section for each volume is 12 μm² per μm³ and ε is −2.6 + 6.6i for the polarisation that absorbs most. By 5 eV that cross-section has risen further, to 62. The sphere's plasmon needs ε₁ near −3.5 and a small ε₂.", "From 4.16 eV to 4.28 eV, ε₁ is negative for one polarisation and positive for another. But to count as hyperbolic it has to be larger in size than ε₂ in both, and no such range is 0.05 eV wide. Within that stretch it comes nearest at 4.24 eV, where ε is 0.13 + 8.8i across c and −0.45 + 9.3i along c."]}, "run_times": {"this_property": ["r²SCAN single point with independent-particle optics (8 atoms, 500 k-points, 64 empty bands, k·p interpolation between the k-points): 26 min on 4 vCPUs (AMD EPYC)."]}}